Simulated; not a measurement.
{"formula": "(C6H8N4)Cl2", "space_group": "C2/m", "property": "refractive index and optical absorption", "method": {"name": "r²SCAN+rVV10 by independent particles, moved to HSE06's gap, without excitons, local fields, phonons or spin–orbit coupling", "program": "dft", "known_error": "In our tests on three crystals of molecules or rare-gas atoms the refractive index was 6 to 9% too high, partly because their relaxed cells are denser than the measured ones."}, "notes": ["Local fields, which are strong in a molecule or a molecular ion, would lower the index most along its bonds, and can halve the birefringence.", "The onsets rest on HSE06's gap, which is too narrow in such crystals, and leave out excitons, which lower a real edge and so take back much of that error, or reverse it. In our two tests, that gap lay 0.3 and 0.4 eV above the measured edge of absorption.", "Coordinates of k are in the reciprocal axes of the conventional cell.", "The remaining notes are on the crystal's structure and ground state.", "In a crystal of molecules, the gap in r²SCAN+rVV10 was typically 35 to 45% narrower than by G₀W₀ in our tests."], "structure": {"cell": {"a": 9.283, "b": 10.131, "c": 4.745, "beta": 100.19}, "sites": [["C", "4g", 0, 0.0704, 0], ["C", "8j", 0.048, 0.2776, 0.9065], ["H", "8j", 0.097, 0.3575, 0.8059], ["H", "8j", 0.1481, 0.113, 0.7237], ["N", "8j", 0.0762, 0.1483, 0.8522], ["Cl", "4i", 0.2747, 0, 0.5098]], "relaxed_in": "r²SCAN+rVV10", "starting_structure": "a measured one from the Crystallography Open Database"}, "values": {"refractive_index_at_long_wavelengths": 1.79, "electronic_permittivity": 3.21, "refractive_index_at_589_nm": 1.86, "refractive_index_at_589_nm_by_polarisation": {"at 50° from c": 1.54, "at 40° from a": 1.85, "along b": 2.16}, "birefringence_at_long_wavelengths": 0.498, "birefringence_at_589_nm": 0.62, "abbe_number": 13, "onset_of_direct_absorption_at_1_per_μm_eV": 3.71, "onset_above_band_gap_eV": 0.06, "onset_of_direct_absorption_at_10_per_μm_eV": 3.73, "direct_absorption_at_589_nm_per_μm": 0, "efficiency_of_an_ideal_solar_cell_0.5_μm_thick_by_direct_absorption_percent": 0.5}, "ground_state": {"method": "r²SCAN+rVV10", "program": "dft", "energy_above_hull_meV_per_atom": 184, "magnetic_order": "none"}, "notes_on_the_results": {"notes": ["Every transition is moved up by 0.75 eV, which makes the least direct gap 3.71 eV, as in HSE06. The band gap in HSE06 is 3.64 eV, and without phonons nothing is absorbed between the two.", "The transition across r²SCAN+rVV10's least direct gap, at the zone-boundary point k = (0, 0, 0.5), is allowed: its Kane energy 2|p|²/m is 1.81 eV, as a mean over polarisations.", "Some polarisation reaches 1 per μm at 3.71 eV, and each has done so by 4.28 eV. But they don't all reach it at once until 4.44 eV.", "Up to 11 eV, the mean ε₂, smoothed by 0.1 eV, has 6 peaks, of which the lowest in energy and the most prominent are 6.6 at 4.1 eV, 1.9 at 6.7 eV, 3.1 at 8.9 eV and 3.1 at 10.2 eV.", "The remaining notes are on the crystal's structure and ground state.", "Its volume ends 5% smaller than in the measured structure from which it began. The calculation leaves out thermal and zero-point expansion."]}, "run_times": {"this_property": ["HSE06 single point with band energies (20 atoms, 48 k-points, bands at 5 k-points): 12 s on 16 vCPUs (AMD EPYC).", "r²SCAN+rVV10 single point with independent-particle optics (20 atoms, 80 k-points, 20-point k-mesh for the optics, 85 bands, k·p interpolation between the k-points): 42 s on 4 vCPUs (AMD EPYC).", "r²SCAN+rVV10 single point with independent-particle optics (20 atoms, 80 k-points, 1 k-point for the optics, 30 empty bands): 21 s on 4 vCPUs (AMD EPYC).", "Together these used 7.4 vCPU-minutes."]}}